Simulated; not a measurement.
{"film": "amorphous In–Ga–Zn oxide (In:Ga:Zn = 4:1:1)", "defect": "one H in an oxygen vacancy", "series": "Single H atoms in oxygen vacancies in amorphous In–Ga–Zn oxide (In:Ga:Zn = 4:1:1), from site to site", "method": "Plane-wave PAW DFT in our DFT code, at the one k-point (¼, ¼, ¼) and at the film's own fixed lattice. r²SCAN found the structures, with the middle of a smooth cutoff at 330 eV in the searches and then at 540 eV. HSE06, DD-PBE0 and HISS are single points at those structures, at 510 eV. DD-PBE0 has 1/ε∞ = 0.257 of exact exchange, by the film's calculated ε∞, and HISS is a double range-separated hybrid. An even number of electrons was relaxed without spin, and then tested for a lower magnetic state in r²SCAN, but in the hybrids only at saddles with a narrow gap. \"HSE06, relaxed\" is no single point, but has each structure converged again in HSE06. At each charge DFT relaxed starting structures about the site, and for a full shell that stayed there a learned potential proposed more. The lowest form at the site was taken, which needn't be the lowest in the cell. Where hops were searched, it then settled, step by step, into any lower minimum that it reaches with its electrons kept, either over less than 0.2 eV or, if that minimum is no hop away, by a way no higher than its lowest hop. Values are for the settled form unless they say otherwise. Only forms with the H on metal were searched, and a hydroxyl beside trapped electrons may lie lower. Further electrons count as the defect's if a metal within 4.2 Å of the H has a good share of them, so their trap may be a new bond beside it. Some starts at −1 moved metals or an O by 1 to 3 Å to make room for one, and how fast such a form arises is unknown. The learned potential followed up only the first round of those starts, and only where that gave a new or lower form. A formation energy has the Fermi level at the conduction edge, counts O from ½O₂ and H from ½H₂ at rest, and has Kumagai and Oba's correction for a charge's images. A level (q/q′) is the Fermi level at which those charges tie. Levels are counted from the same method's conduction edge in the perfect cell, with its atoms at rest, so a negative one is in the gap and a positive one in the band. That edge is at Γ, from a 2×2×2 mesh. Electrons that spread over more than a quarter of the atoms are the band's, and give no value. Atoms' shares and charges, lengths and harmonic wavenumbers are r²SCAN's. A free energy adds the ideal gas and three modes for each atom that comes or goes, and no other change in the film's vibrations or edges. To see whether the glass itself had relaxed, each full shell's form was undone, with any missing O put back in the best of up to 25 holes. A form one hop away wasn't, and may include such a gain. It's the end of one of the lowest few hops, and others may end lower. In, Ga and Zn count as bonded to O within 2.65, 2.35 and 2.5 Å, and to H within 2.45, 2.2 and 2.25. A bond to O is broken or made if it passes that by 0.15 Å on both sides. Coordinates are in Å from the O, the vacant site, the H or the middle of two H.", "film's_making": "The film is modelled by 7 cubic, periodic and stoichiometric cells of 174 atoms, with no surface and no hydrogen of their own. A learned potential cooled each from a melt, at 10 K/ps from 1,900 to 700 K, at no pressure. 1 more of this film's cells was dropped for beginning to crystallise. r²SCAN relaxed the cells to zero pressure, though a cube keeps a shear stress of about 1 GPa, and aged them: it put a vacancy (neutral, and +2) or a proton at each O, or a hydride beside each metal atom, relaxed, undid that and relaxed again, and kept any form that was over 0.04 eV lower with no O–O or metal–metal bond. A wider search can still find lower ones. A sputtered or ALD film isn't made so, and its structure may differ.", "known_errors": "At 34 sites r²SCAN's search was repeated with twice the effort and another seed. Of their 60 forms, 49 kept their energy within 0.05 eV. Seven came out lower, by up to 0.4 eV (about 30% of r²SCAN's gap), and four higher, by up to 0.75. Forms in five compositions were relaxed again in cells eight times as large, in r²SCAN at the lower cutoff and with no new search. Some bare vacancies then gave their electrons to the band, and fell by 0.4 to 1.5 eV (30% of r²SCAN's gap or more), so the small cell can hold forms that a film wouldn't. They were all three neutral ones whose filled level lay within 0.3 eV of the conduction edge, three of 13 from there to 0.7, and seven of nine at +1 within 0.6, but none of 13 deeper forms. With electrons kept at the defect, 39 levels moved by 0.05 eV (root mean square; 4% of that gap), and 81 formation energies by 0.06, but 20 others, in which more than five atoms move over 0.5 Å, by 0.18 (15%). At the same structures, 16 r²SCAN levels differed in VASP by 0.04 eV, and 40 formation energies by 0.07 (root mean squares; 3 and 5% of the gap). From each method's conduction edge, 29 levels lay on average 0.57 eV higher in r²SCAN than in the RPA with G₀W₀'s edge, and 0.40 higher in HSE06 (19 and 14% of G₀W₀'s gap). DD-PBE0's and HISS's differed from the RPA's by 2 and 5% of it (root mean squares), though their gaps are 17% wider. Those tests were made before starts that rearrange the film were added at −1. With about twice the starts, that form's energy then stayed within 0.05 eV at 11 of 16 sites, fell at two, by up to 0.7 eV (about half of r²SCAN's gap), and rose at three, by up to 0.5. In cells eight times as large, 20 forms with two electrons trapped beside one H were relaxed again too. Five of the nine whose filled level lay over r²SCAN's conduction edge or within 0.3 eV of it gave them to the band, but none of 11 deeper ones. With their electrons kept, their levels moved by 0.05 eV (root mean square; 3% of r²SCAN's gap). ", "lab_check": "We found no measured thermodynamic level or formation energy of this defect in an amorphous film, so those and their trends with composition are unchecked. In crystalline ZnO, r²SCAN makes H on an O site a shallow donor, as is observed. Five of hydrogen's harmonic wavenumbers in crystalline ZnO and In₂O₃ were 5.3% from measured ones in r²SCAN (root mean square, with the stretches' anharmonicity taken out), which just misses our bar of 5%. This defect's two were 8% low and 5% high. HSE06's gap of amorphous InGaZnO₄ is 21% under measured ones, and DD-PBE0's and HISS's are 8 to 9% over.", "cell": {"atoms": "In48 Ga12 Zn12 O102", "side_Å": 13.18, "film's_density_g/cm³": 6.37}, "site": "cell 3, site 84 (In3Ga), an O that was chosen at random, apart from its cell's others", "that_O_in_the_perfect_film": {"its_metals_(and_how_many_O_each_has)": "Ga at 1.98 Å (5 O), In at 2.11 Å (6 O), In at 2.23 Å (5 O), In at 2.43 Å (6 O)", "Bader_charge_e": -1.32, "electron's_potential_energy_over_the_mean_at_O_eV": 0.11, "atoms_within_3.5_Å_xyz": "O 0.00 0.00 0.00; Ga -1.27 -0.84 -1.26; In -1.40 0.77 1.39; In 0.14 1.87 -1.20; In 2.19 0.42 0.95; O -1.08 0.54 -2.43; O -2.72 -0.27 -0.07; O 2.03 -1.63 0.85; O 0.06 -2.10 -1.81; O 0.66 1.29 2.40; O 2.17 1.89 -0.52; O -1.33 2.62 0.11; In 0.36 -2.36 1.83; Zn 1.86 -2.01 -1.24; O -0.86 -0.96 2.81"}, "cell's_gap_eV": {"r²SCAN": 1.34, "HSE06": 2.36, "DD-PBE0": 3.12, "HISS": 3.26, "HSE06, relaxed": 2.43}, "calculated_static_permittivity_in_the_correction": 14.0, "charges": [{"charge": "+1", "starting_structures": "23", "hydrogen_is": "H on metal", "hydrogen": [{"nearest_O_Å": 2.622, "its_metals": "In at 1.91 Å (5 O), In at 2.23 Å (4 O)", "Bader_charge_e": -0.51}], "from_the_chosen_site_Å": 0.19, "film's_change": {"furthest_move": "O by 0.30 Å"}, "atoms_within_3.5_Å_xyz": "H 0.00 0.00 0.00; In -1.25 0.61 1.31; Ga -1.35 -1.01 -1.42; In 0.28 1.82 -1.25; O -0.94 0.45 -2.41; O -2.60 -0.43 -0.13; O 0.13 -2.14 -1.60; O 0.83 1.10 2.30; In 2.51 0.29 1.01; O -1.23 2.47 0.05; O 2.07 -1.69 0.75; O 2.25 1.66 -0.51; O -0.73 -1.12 2.70; In 0.49 -2.55 1.77; Zn 2.00 -2.09 -1.35", "H's_wavenumbers_cm⁻¹": [1238, 886, 742], "formation_energy_eV": {"r²SCAN": 2.91, "HSE06": 2.82, "DD-PBE0": 3.16, "HISS": 3.4, "HSE06, relaxed": 2.86}, "of_which_the_images'_correction_in_r²SCAN_eV": 0.1, "to_add_for_a_free_energy_eV": {"for its O, against 0.2 bar of O₂": {"100 °C": -0.39}, "for its H, against 0.05 bar of H₂": {"100 °C": 0.29, "250 °C": 0.41}, "note": "Those two gases can't be in equilibrium together. In H₂, water sets a far lower potential for O, which wasn't calculated."}}, {"charge": "0", "starting_structures": "12, of which 7 gave electrons to the conduction band", "hydrogen_is": "H on metal", "hydrogen": [{"nearest_O_Å": 2.659, "its_metals": "In at 1.80 Å (4 O), In at 2.35 Å (4 O)", "Bader_charge_e": -0.43}], "trapped_electrons": {"of_the_highest_filled_level": "Ga with 3 O has 31% (and gains 0.54 e), In with 4 O has 10% (and gains 0.21 e)", "closest_of_those_metals": "Ga–In at 3.15 Å, against 3.06 in the perfect film"}, "from_the_chosen_site_Å": 0.79, "film's_change": {"furthest_move": "O by 1.89 Å", "move_over_0.5_Å": "5 O, 1 Ga and 2 In", "bonds_broken": "6 In–O and 3 Ga–O", "bonds_made": "7 In–O, 1 Ga–O and 1 Zn–O"}, "trapped_electrons'_Kohn–Sham_level_eV": {"r²SCAN": -0.62, "HSE06": -1.21, "DD-PBE0": -1.94, "HISS": -1.9, "HSE06, relaxed": -1.15}, "formation_energy_eV": {"r²SCAN": 5.24, "HSE06": 5.1, "DD-PBE0": 5.11, "HISS": 5.3, "HSE06, relaxed": 5.08}}, {"charge": "−1", "starting_structures": "124, of which 92 gave electrons to the conduction band, 2 went to another place or bonding and 4 trapped their charge elsewhere in the film", "hydrogen_is": "H on metal", "hydrogen": [{"nearest_O_Å": 2.581, "its_metals": "In at 1.89 Å (5 O), Ga at 2.13 Å (4 O), In at 2.27 Å (5 O)", "Bader_charge_e": -0.51}], "trapped_electrons": {"of_the_highest_filled_level": "In with 4 O has 25% (and gains 0.79 e), In with 5 O has 11% (and gains 0.23 e)", "closest_of_those_metals": "In–In at 3.15 Å, against 3.81 in the perfect film"}, "from_the_chosen_site_Å": 0.33, "film's_change": {"furthest_move": "O by 1.43 Å", "move_over_0.5_Å": "2 O and 1 In", "bonds_broken": "1 In–O", "bonds_made": "1 Ga–O"}, "atoms_within_3.5_Å_xyz": "H 0.00 0.00 0.00; In -1.30 0.62 1.23; Ga -1.18 -0.94 -1.51; In 0.45 1.89 -1.18; O -2.54 -0.38 -0.29; O -0.77 0.55 -2.45; O 2.26 1.53 -0.23; O 0.29 -2.07 -1.78; O -1.16 2.55 -0.02; O -0.60 -1.14 2.52; O 2.27 -1.65 0.50; In 0.72 -2.46 1.59; In 2.67 0.25 1.40; O -0.29 1.69 2.78; Zn 2.17 -1.99 -1.48", "H's_wavenumbers_cm⁻¹": [1300, 855, 729], "trapped_electrons'_Kohn–Sham_level_eV": {"r²SCAN": -0.07, "HSE06": -0.56, "DD-PBE0": -1.26, "HISS": -1.04, "HSE06, relaxed": -0.75}, "formation_energy_eV": {"r²SCAN": 4.81, "HSE06": 4.37, "DD-PBE0": 4.07, "HISS": 4.36, "HSE06, relaxed": 4.32}, "of_which_the_images'_correction_in_r²SCAN_eV": 0.09, "to_add_for_a_free_energy_eV": {"for its O, against 0.2 bar of O₂": {"100 °C": -0.39}, "for its H, against 0.05 bar of H₂": {"100 °C": 0.29}, "note": "Those two gases can't be in equilibrium together. In H₂, water sets a far lower potential for O, which wasn't calculated."}}], "level_(+1/−1)_from_the_conduction_edge_eV": {"r²SCAN": 0.95, "HSE06": 0.77, "DD-PBE0": 0.45, "HISS": 0.48, "HSE06, relaxed": 0.73}, "stable_charge_at_the_conduction_edge,_before_any_hop": {"r²SCAN": "+1", "HSE06": "+1", "DD-PBE0": "+1", "HISS": "+1", "HSE06, relaxed": "+1"}, "those_methods_agree_on_it": true, "formation_energy_of_this_site's_vacancy_with_no_H,_before_any_settling_elsewhere,_by_charge_eV": {"+2": {"r²SCAN": 2.82, "HSE06": 2.95, "DD-PBE0": 3.63, "HISS": 3.96, "HSE06, relaxed": 3.01}}, "energy_of_filling_it_from_H₂,_for_each_H,_with_electrons_at_the_conduction_edge_eV": {"from charge +2 to +1": {"r²SCAN": 0.09, "HSE06": -0.13, "DD-PBE0": -0.47, "HISS": -0.56, "HSE06, relaxed": -0.15}}, "notes": ["At charge −1, in r²SCAN, the highest filled level lies over the conduction edge or within 0.3 eV of it, so in a larger cell the band may take its electrons."], "note_on_the_runs": "A run of rough relaxations has up to four, with the time of all and the steps of the longest.", "run_times": ["rough r²SCAN relaxations of a search, in our DFT code, 14 runs (174 atoms): 46 to 433 s each on 8 vCPUs (AMD EPYC).", "relaxations with a learned potential, and not DFT, 2 runs (174 atoms): 7 to 12 s each on one shared H100.", "rough r²SCAN relaxations of a search, in our DFT code, 49 runs (174 atoms): 153 to 2,723 s each on 4 vCPUs (AMD EPYC, AMD EPYC 9755, Intel Xeon).", "r²SCAN relaxation and single point, in our DFT code, 5 runs (174 atoms): 158 to 520 s each on 8 vCPUs (AMD EPYC, AMD EPYC 9755).", "single points in HSE06, DD-PBE0, HISS, with the search for lower states, in our DFT code, 3 runs (174 atoms): 47 to 152 s each on one H100.", "HSE06 relaxation and single point, in our DFT code, 3 runs (174 atoms): 26 to 68 s each on one H100.", "single points in HSE06, DD-PBE0, HISS, with the search for lower states, in our DFT code, 2 runs (174 atoms): 41 to 44 s each on one H200.", "HSE06 relaxation and single point, in our DFT code, 2 runs (174 atoms): 23 to 26 s each on one H200.", "r²SCAN force constants by finite differences, in our DFT code, 3 runs (174 atoms): 287 to 362 s each on 8 vCPUs (AMD EPYC, AMD EPYC 9755).", "the molecule O₂ in each method, in our DFT code (2 atoms): 58 s on one H200.", "the molecule H₂ in each method, in our DFT code (2 atoms): 136 s on one H200.", "single points in r²SCAN, HSE06, DD-PBE0, HISS, with the search for lower states, in our DFT code (174 atoms): 149 s on one H200.", "single points in HSE06, with the search for lower states, in our DFT code (174 atoms): 43 s on one H200."]}